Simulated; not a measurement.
{"formula": "Mg2GaPN4", "space_group": "Pmn2_1", "property": "point defect", "of": {"defect": "N vacancy", "site": ["N", "4b", 0.2226, 0.8126, 0.089]}, "method": {"name": "r²SCAN supercell at one k-point, searched from several starting structures in PBEsol, corrected for its size, and set against HSE06's band edges", "program": "VASP 6.6.1, with our DFT code for the band edges and the permittivity, and pydefect 0.10.1 for the correction", "known_error": "Seven anion vacancies' levels were 0.6 eV from measured ones on average; formation energies were 0.5 eV off for Schottky and Frenkel pairs, nearly all in halides, and a like calculation of neutral oxygen vacancies was 0.8 eV off."}, "notes": ["The remaining notes are on the crystal's structure and ground state.", "The gap in r²SCAN is typically 20 to 30% too narrow, by our tests."], "caution": "Some of these results are doubtful; see the notes after them.", "structure": {"cell": {"a": 6.144, "b": 5.633, "c": 5.075}, "sites": [["Mg", "4b", 0.2479, 0.171, 0], ["Ga", "2a", 0, 0.3542, 0.4933], ["P", "2a", 0, 0.6644, 0.9904], ["N", "2a", 0, 0.3924, 0.1112], ["N", "2a", 0, 0.6553, 0.667], ["N", "4b", 0.2226, 0.8126, 0.089]], "relaxed_in": "r²SCAN", "starting_structure": "a calculated one from the Alexandria database"}, "values": {"host_band_gap_eV": 4.05, "stable_charges": [3, 2, 1, 0, -1], "further_charges_may_be_stable": true, "transition_levels": [{"charges": "+3/+2", "above_valence_band_eV": 0.45, "below_conduction_band_eV": 3.6}, {"charges": "+2/+1", "above_valence_band_eV": 0.6, "below_conduction_band_eV": 3.45}, {"charges": "+1/0", "above_valence_band_eV": 2.33, "below_conduction_band_eV": 1.72}, {"charges": "0/-1", "above_valence_band_eV": 2.94, "below_conduction_band_eV": 1.11}], "formation_energy_with_fermi_level_at_valence_band_top_eV": {"+3": -0.9, "+2": -0.45, "+1": 0.15, "0": 2.48, "-1": 5.42}, "formation_energy_with_fermi_level_in_mid_gap_eV": 2.17, "growth_for_these_energies": {"favours_the_defect": "most", "chemical_potentials_from_elements_at_0_K_eV": {"N": -1.31}, "in_equilibrium_with": ["the phases into which the crystal would decompose, in its place", "elemental Ga", "solid GaN from the Materials Project"]}, "opposite_growth": {"chemical_potentials_from_elements_at_0_K_eV": {"N": -1.03}, "in_equilibrium_with": ["the phases into which the crystal would decompose, in its place", "N₂ gas at 1000 K and 1 bar"], "adds_to_formation_energy_eV": 0.28}, "unpaired_electrons": {"+3": 0, "+2": 1, "+1": 0, "0": 1, "-1": 0}, "capture_of_a_carrier": {"charge_before": 0, "captures": "hole", "zero_phonon_line_eV": 2.33, "relaxation_energy_eV": 0.67, "mean_phonon_energy_meV": 68, "huang_rhys_factor": 9.7, "classical_barrier_to_nonradiative_capture_eV": 1.05, "emission_peak_if_radiative_eV": 1.67, "emission_width_at_300_K_eV": 0.54}}, "ground_state": {"method": "r²SCAN", "program": "our DFT code", "energy_above_hull_meV_per_atom": 34, "magnetic_order": "none"}, "notes_on_the_results": {"notes": ["Charges from +3 to −1 were calculated, in a supercell of 64 atoms whose images lie 9.8 Å apart. There, at one mean-value k-point, away from Γ, VASP relaxed 15 defect structures with PBEsol, and then, with r²SCAN, the best at each charge that the defect held. A relaxation stops, often at its first step in the second functional, once it is predicted to gain under 4 meV more in the first or 8 meV in the second, and that gain is counted. One that runs out of steps may have up to 50 meV left. The size correction (after Kumagai and Oba) uses a static permittivity of 7.3 to 9.7 by axis. Of three sites it is on the one that is lowest at a charge of +3, by 0.23 and 0.60 eV in PBEsol. Its other charges were started only there, and on another site its levels may differ.", "Aligned by the mean electrostatic potential, HSE06's valence-band top lies 0.68 eV below r²SCAN's, and its conduction-band bottom 0.24 eV above r²SCAN's, whose gap is 3.13 eV with the supercell's settings. Unless it is said below, a deep level stays put while those edges move, so its depth changes by that edge's shift.", "At a charge of +3, its nearest P (at first 1.68 Å away) moves about 0.45 Å outwards, and its nearest Ga (at first 2.01 Å away) moves about 0.5 Å outwards. At a charge of +2, with one unpaired electron and 63% of the atoms' spin on three N, one P and one Ga, its nearest P (at first 1.68 Å away) moves about 0.25 Å outwards, and its nearest Ga (at first 2.01 Å away) moves about 0.3 Å outwards. At a charge of +1, its nearest P (at first 1.68 Å away) moves about 0.05 Å outwards, and its nearest Ga (at first 2.01 Å away) moves about 0.1 Å outwards. At a charge of 0, with one unpaired electron and 60% of the atoms' spin on one Ga, one P and one N, its nearest P (at first 1.68 Å away) moves about 0.05 Å outwards, and its nearest Ga (at first 2.01 Å away) moves by under 0.05 Å on average. At a charge of −1, its nearest P (at first 1.68 Å away) moves about 0.05 Å outwards, and its nearest Ga (at first 2.01 Å away) moves about 0.1 Å inwards.", "These energies put the crystal 34 meV per atom above its competing phases of other formulas, so it is taken as level with them, which narrows the chemical potentials' range or fixes them.", "At a charge of 0 the defect can capture a hole from the valence-band top, which frees 2.33 eV. The atoms then move, by 2.0 amu^½ Å in mass-weighted distance, and give 0.67 eV to phonons, so the emission peaks at 1.67 eV. Of that relaxation, 0.24 eV is the correction for the cell's size, mostly for the ions' polarisation beyond it. The motion and its forces are only those within the cell. By the forces that set off that motion, the phonons' mean energy is 68 meV, and so the Huang–Rhys factor is 9.7. That makes the band 0.50 eV wide at half its height in the cold, and 0.54 eV at 300 K. The two states' parabolas cross 1.0 eV up, which is the classical barrier to capture without light. Any error in HSE06's gap passes into these energies. Stiff modes rule the phonons' mean energy, so the Huang–Rhys factor is a lower bound. The hole is taken from its band's edge, though by this method it first traps itself in this crystal, by perhaps 0.16 eV, which would lower the zero-phonon line by as much. In our tests in GaN, this method's emission peaks were 0.15 to 0.9 eV too low.", "A separate search, for the crystal's doping limits, found this defect lower, with a formation energy at the valence-band top of −0.07 eV at a charge of +1, though perhaps on another site. So a stable charge or a level may be missing or wrong here.", "N₂ is taken as no richer than at 1000 K and 1 bar, and all else is at 0 K. With the Fermi level less than 0.30 eV above the valence-band top its energy is below zero, so it would form until it had pushed the Fermi level back.", "The size correction reaches 1.7 eV, so the energy at a charge of +3 is less sure. The level (+3/+2) lies inside r²SCAN's own valence band, and would leave the gap if it moved with that edge to HSE06's. The level (+2/+1) lies inside r²SCAN's own valence band, and would leave the gap if it moved with that edge to HSE06's. The charge +2 is stable by only 0.08 eV, which is within this method's error, so it may not be stable at all. HSE06 often makes so wide a gap too narrow, by a few tenths of an eV or, in the widest, by over 2 eV, so levels may lie further from one edge or both than is given, and one just inside the true gap may be missed. The edges' error also passes into the formation energies of charged states, and of those with a shallow or localised carrier."]}, "run_times": {"this_property": ["Our DFT code, r²SCAN single point (16 atoms, 54 k-points): 19 s on 4 vCPUs (Intel Xeon Platinum 8375C).", "Our DFT code, HSE06 single point with band energies (16 atoms, 36 k-points, bands at 1 k-point): 40 s on 16 vCPUs (AMD EPYC).", "Our DFT code, r²SCAN single point with band energies (16 atoms, 108 k-points, bands at 4 k-points): 10 s on 4 vCPUs (Intel Xeon 6975P-C).", "Our DFT code, r²SCAN DFPT Γ-point phonons, permittivity and Born charges with their ground state (16 atoms, 54 k-points, further k-points of its own for the field's response): 47 s on 16 vCPUs (AMD EPYC).", "pydefect, finite-size charge corrections, 18 runs: 2 to 3 s each on 4 vCPUs, summing to 45 s.", "Its runs, timed or not, include those on the perfect crystal, and any on an element, but not those behind its hull of competing phases."]}}